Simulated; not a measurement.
{"material": "P4₂/mnm MgF₂(100) on Fm-3m ZrN(100)", "what": "A dielectric film's permittivity, and the inverse capacitance of its ideal interface, calculated in r²SCAN+rVV10", "check_against_measurements": "The interface capacitance from this method failed its check against measurements, so it is only an ideal, abrupt interface's and shouldn't be taken for a real device's. On six measured capacitors it did worse than guessing, being about 60 m²/F too low for two of amorphous Al₂O₃, for which sapphire stood in, and from 7 too low to 9 too high for the others. The permittivities were far better than guessing, but also missed the bars that were set beforehand: the static one through a few crystals with soft modes, and the electronic one narrowly.", "cell": {"method": "Both lattices are from r²SCAN+rVV10 in VASP, and the electrode is strained to fit the film. This is the pair's smallest fit, whose faces needn't be those that would grow. The learned potential PET-MAD, with D3's dispersion, relaxed 32 placings and chose the endings and how the two lie. r²SCAN+rVV10 in our DFT code then relaxed the stack to 0.01 eV/Å, within any symmetry that it nearly had, and with the electrode's last 3 Å held where that potential left it. The DFT runs have no spin. It wasn't searched for unstable modes, and nothing tests whether the two would react.", "film": {"bulk_lattice_lengths_A": [4.586, 4.586, 3.027], "atoms": 90, "thickness_between_outer_atoms_A": 22.8, "plane_at_the_interface_before_relaxing": "3 F"}, "electrode": {"bulk_lattice_lengths_A": [4.58, 4.58, 4.58], "atoms": 40, "thickness_between_outer_atoms_A": 9.3, "plane_at_the_interface_before_relaxing": "4 Zr and 4 N", "strain_in_the_plane": "+0.1% and −0.9%"}, "shortest_distance_across": "2.30 Å, from the electrode's Zr to the film's F"}, "definitions": "The permittivity is along the film's normal. For a film of thickness t, 1/C per area is t/(ε ε₀) plus this one interface's inverse capacitance, and a capacitor's other interface adds its own. t counts from where the film would begin if all its atoms had the density of its middle, and each Å by which that plane is moved into the film adds 11.29/ε m²/F. A negative value only means that the film acts thinner than t. The added oxide thickness is the same quantity in Å of SiO₂. The electrode's imperfect screening is included. A small part of that, the Fermi level's rise within its bands, was worked out from its levels outside the program. Here t counts from 2.04 Å above the electrode's highest atom. Our DFT code's own output counts t from the input's dielectric_boundary, midway between the two sides, and lacks that small part, so it prints another value.", "with_relaxed_ions": {"method": "r²SCAN+rVV10, on 6×3 k-points with 0.15 eV of Gaussian smearing. A charged sheet over the film draws in 3×10¹² electrons per cm², and the values come from a straight line through the potential's change in the film. The ions relax in its field, at 0 K, with the film free along its normal and in shear but clamped in its plane. Constant forces cancel those that the first relaxation left.", "program": "Our DFT code (PAW, 500 eV)", "known_error": "The permittivity was a median of 4% from measurements at room temperature, on 39 crystals, but four of the five measured above 30 came out 18 to 110% too high. The inverse capacitance failed its check, and in trials on about 40 stacks a thicker film, a tighter relaxation or an electrode's finer k-mesh moved it by up to 0.8 m²/F, but for one that then fell into another structure.", "errors_from_the_lines_bend_and_any_leak_alone": {"permittivity": 0.04, "inverse_capacitance_m2_per_F": 0.2}, "static_permittivity": 5.32, "inverse_interface_capacitance_m2_per_F": -3.6, "added_oxide_thickness_A": -1.2}, "with_frozen_ions": {"method": "r²SCAN+rVV10, on 6×3 k-points with 0.15 eV of Gaussian smearing. A charged sheet over the film draws in 3×10¹² electrons per cm², and the values come from a straight line through the potential's change in the film. The ions are frozen.", "program": "Our DFT code (PAW, 500 eV)", "known_error": "The permittivity was 5% too high on average, against 36 measured crystals. This inverse capacitance wasn't compared with measurements. A k-mesh twice as fine moved it by up to 0.3 m²/F on ten electrodes. VASP repeated it within 0.5 on five of the six stacks that had a value in both codes.", "errors_from_the_lines_bend_and_any_leak_alone": {"permittivity": 0.01, "inverse_capacitance_m2_per_F": 0.4}, "electronic_permittivity": 1.96, "inverse_interface_capacitance_m2_per_F": -4.3, "added_oxide_thickness_A": -1.5}, "bulk_crystal": {"method": "The dielectric response of the film's bulk crystal in r²SCAN+rVV10, along the film's normal, at 0 K and in a fixed cell", "program": "our DFT code", "known_error": "Against measurements, the electronic value was 5% too high on average (41 crystals). The static one was a median of 5% off (43), but up to 60% too high where a mode is soft, and over three times too high in rutile.", "pressure_at_this_lattice_GPa": 1.2, "static_permittivity": 5.29, "electronic_permittivity": 1.96}, "structure": {"about": "As relaxed above. The first 90 atoms are the film's.", "cell_in_the_plane_A": [[0.0, 4.586], [-9.08, 0.0]], "symbols": "F Mg F F Mg F F Mg F F Mg F F Mg F F Mg F F Mg F F Mg F F Mg F F Mg F F Mg F F Mg F F Mg F F Mg F F Mg F F Mg F F Mg F F Mg F F Mg F F Mg F F Mg F F Mg F F Mg F F Mg F F Mg F F Mg F F Mg F F Mg F F Mg F F Mg F Zr N Zr N Zr N Zr N Zr N Zr N Zr N Zr N Zr N Zr N Zr N Zr N Zr N Zr N Zr N Zr N Zr N Zr N Zr N Zr N", "positions_A": "-6.05 1.72 40.23; -4.54 2.35 39.28; -6.05 3.43 38.45; -4.54 1.08 37.81; -6.05 0.12 36.95; -4.54 3.76 36.07; -6.05 1.47 35.52; -4.54 2.40 34.64; -6.05 3.33 33.74; -4.54 1.03 33.22; -6.05 0.11 32.32; -4.54 3.78 31.42; -6.05 1.49 30.91; -4.54 2.40 30.01; -6.05 3.32 29.11; -4.54 1.02 28.61; -6.05 0.11 27.70; -4.54 3.79 26.79; -6.06 1.50 26.30; -4.54 2.41 25.40; -6.06 3.30 24.48; -4.54 1.02 24.00; -6.07 0.12 23.10; -4.54 3.83 22.20; -6.11 1.55 21.75; -4.54 2.40 20.91; -5.99 3.21 19.82; -4.54 0.84 19.75; -6.03 0.18 18.61; -4.54 0.63 17.42; -3.03 1.72 40.23; -1.51 2.35 39.28; -3.03 3.43 38.45; -1.51 1.08 37.81; -3.03 0.12 36.95; -1.51 3.76 36.07; -3.03 1.47 35.52; -1.51 2.40 34.64; -3.03 3.33 33.74; -1.51 1.03 33.22; -3.03 0.11 32.32; -1.51 3.78 31.42; -3.03 1.49 30.91; -1.51 2.40 30.01; -3.03 3.32 29.11; -1.51 1.02 28.61; -3.02 0.11 27.70; -1.51 3.79 26.79; -3.02 1.50 26.30; -1.51 2.40 25.39; -3.02 3.30 24.48; -1.49 0.99 24.01; -3.01 0.12 23.10; -1.52 3.82 22.11; -2.97 1.55 21.75; -1.49 2.39 20.71; -3.09 3.21 19.82; -1.48 0.98 19.32; -3.05 0.18 18.61; -1.89 3.72 17.50; 0.00 1.72 40.23; -7.57 2.35 39.28; 0.00 3.43 38.45; -7.57 1.08 37.81; 0.00 0.12 36.95; -7.57 3.76 36.07; -9.08 1.47 35.52; -7.57 2.40 34.64; 0.00 3.33 33.74; -7.57 1.03 33.22; 0.00 0.11 32.33; -7.57 3.78 31.42; 0.00 1.49 30.92; -7.57 2.40 30.01; 0.00 3.32 29.11; -7.57 1.02 28.61; 0.00 0.11 27.70; -7.57 3.79 26.79; 0.00 1.51 26.31; -7.57 2.40 25.39; 0.00 3.30 24.45; -7.59 0.99 24.01; 0.00 0.11 23.05; -7.56 3.82 22.11; -9.08 1.53 21.68; -7.59 2.39 20.71; -9.08 3.27 19.74; -7.60 0.98 19.32; -9.08 4.43 18.13; -7.19 3.72 17.50; -9.08 1.17 6.20; -9.08 3.46 6.00; -9.08 3.46 8.39; -2.27 3.46 8.36; -9.08 1.17 10.64; -9.08 3.46 10.67; -9.08 3.47 12.94; -9.08 1.17 12.96; -9.08 1.22 15.16; -9.08 3.47 15.25; -4.54 1.17 6.20; -4.54 3.46 6.00; -4.54 3.46 8.39; -6.81 3.46 8.36; -4.54 1.17 10.66; -4.54 3.46 10.67; -4.54 3.46 12.94; -4.54 1.17 12.96; -4.54 1.16 15.17; -4.54 3.44 15.25; -2.27 3.46 6.20; -2.27 1.17 6.00; -2.27 1.17 8.39; -4.54 1.17 8.36; -2.27 3.46 10.66; -2.27 1.17 10.67; -2.28 1.17 12.94; -2.27 3.46 12.97; -2.25 3.47 15.21; -2.28 1.18 15.26; -6.81 3.46 6.20; -6.81 1.17 6.00; -6.81 1.17 8.39; -9.08 1.17 8.36; -6.81 3.46 10.66; -6.81 1.17 10.67; -6.80 1.17 12.94; -6.81 3.46 12.97; -6.83 3.47 15.21; -6.80 1.18 15.26"}, "run_times": ["structure search with the learned potential PET-MAD and D3 (130 atoms): 390 s on 16 vCPUs (AMD EPYC).", "r²SCAN+rVV10 relaxation of the stack in our DFT code (130 atoms): 350 s on 16 vCPUs (AMD EPYC).", "r²SCAN+rVV10 gating of the stack with frozen ions in our DFT code (130 atoms): 424 s on 16 vCPUs (AMD EPYC).", "r²SCAN+rVV10 gating of the stack with relaxed ions in our DFT code (130 atoms): 944 s on 32 vCPUs (AMD EPYC).", "r²SCAN+rVV10 dielectric response of the bulk crystal in our DFT code (6 atoms): 23 s on 16 vCPUs (AMD EPYC)."]}